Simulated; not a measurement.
{"formula": "Mg8AgAu2", "space_group": "C2/m", "property": "relaxed structure and formation energy", "method": {"name": "r²SCAN", "program": "our DFT code", "known_error": "On alloys and other crystals with few anions or none in our tests, it missed measured formation enthalpies by 0.05 eV per atom and volumes by 1.5% on average. Its competing phases and elements may have used any of our builds. Put on one zero, their energies agreed within 0.13 meV per atom in nine of ten, but about one magnetic run in fifty ended in another state."}, "notes": ["A learned potential took the relaxation's first steps, and DFT finished it. No distortion of lower symmetry was looked for, except any that an order of spins or orbitals brings, so the crystal may be unstable against one.", "The values with spin–orbit coupling rest on a further run, with no atom moved. All the others leave it out. In our tests on six compounds, our DFT code and VASP differed by 0.01 eV per atom on average in the coupling's effect on the formation energy.", "The hull is built from a list of measured and predicted phases of these elements, in the same method. Most of those were relaxed by a learned potential and then loosely by DFT, which in a few left the potential's cell as it was.", "In our tests the cohesive energies of 22 transition metals missed by 0.4 eV per atom on average, and a compound carries its elements' errors in proportion.", "The states at the Fermi level are averaged over about 0.1 eV.", "A label such as Mg1 counts that element's sites, in the structure's order.", "The formation energy is relative to hcp Mg, fcc Ag and fcc Au.", "Our list of phases has no other structure of this formula, so none was compared."], "structure": {"cell": {"a": 7.894, "b": 12.25, "c": 4.983, "beta": 107.28}, "sites": [["Mg", "4g", 0, 0.2305, 0], ["Mg", "4i", 0.3784, 0, 0.1932], ["Mg", "8j", 0.1969, 0.122, 0.5941], ["Ag", "2a", 0, 0, 0], ["Au", "4h", 0, 0.3109, 0.5]], "relaxed_in": "r²SCAN", "before_relaxation": {"source": "a calculated one from the Alexandria database", "space_group": "C2/m", "cell": {"a": 7.923, "b": 12.337, "c": 5.049, "beta": 107.27}, "sites": [["Mg", "4g", 0, 0.2304, 0], ["Mg", "4i", 0.3786, 0, 0.1927], ["Mg", "8j", 0.1977, 0.1218, 0.6027], ["Ag", "2a", 0, 0, 0], ["Au", "4h", 0, 0.311, 0.5]]}}, "values": {"formation_energy_eV_per_atom": -0.265, "energy_above_hull_meV_per_atom": 94, "cohesive_energy_eV_per_atom": 2.39, "band_gap_eV": 0.0, "states_at_fermi_level_per_eV_per_atom": 0.32, "unenhanced_sommerfeld_coefficient_mJ_per_K2_per_mol_of_atoms": 0.76, "density_g_per_cm3": 5.03, "volume_Å3_per_atom": 20.92, "magnetic_order": "none", "formation_energy_with_spin_orbit_eV_per_atom": -0.279, "band_gap_with_spin_orbit_eV": 0.0, "states_at_fermi_level_with_spin_orbit_per_eV_per_atom": 0.33, "dimensions_of_bonding": 3, "is_polar": false, "nearest_neighbours_Å": {"Mg–Au": 2.68, "Mg–Ag": 2.82}, "neighbours": {"Mg1": "2 Au at 2.68 Å, 1 Ag at 2.82 Å and 6 Mg (2 at 3.18, 2 at 3.19 and 2 at 3.20 Å)", "Mg2": "2 Au at 2.78 Å, 1 Ag at 2.85 Å and 6 Mg at 3.09 to 3.26 Å", "Mg3": "2 Au at 2.70 and 2.75 Å, 7 Mg at 2.97 to 3.26 Å and 2 Ag at 3.26 and 3.27 Å", "Ag": "12 Mg (4 at 2.82 to 2.85 and 8 at 3.26 to 3.27 Å) [cuboctahedron]", "Au": "8 Mg at 2.68 to 2.78 Å"}, "lowest_mixture_of_other_formulas": [{"formula": "Mg3Au", "space_group": "P6_3cm", "share_of_atoms": 0.727, "formation_energy_eV_per_atom": -0.434, "structure_is_from": "the Materials Project"}, {"formula": "Mg2Ag", "space_group": "Fd-3m", "share_of_atoms": 0.273, "formation_energy_eV_per_atom": -0.16, "structure_is_from": "Alexandria"}], "energy_above_that_mixture_meV_per_atom": 94}, "notes_on_the_results": {"notes": ["No moments survive from a start with parallel spins."]}, "run_times": {"relaxation_and_ground_state": ["The learned potential PET-MAD, first guess at the structure, which DFT may not use (11 atoms): 15 s on 4 vCPUs (AMD EPYC).", "Our DFT code, r²SCAN single point, 2 runs (11 atoms): 17 s (175 k-points, light settings) and 29 s (45 k-points, spin-polarised) on 4 vCPUs (Intel Xeon).", "Our DFT code, r²SCAN single point, 2 runs (11 atoms): 13 s (175 k-points, spin-polarised, light settings) and 18 s (384 k-points) on 16 vCPUs (Intel Xeon).", "Our DFT code, r²SCAN relaxation, 2 runs (11 atoms): 16 s (200 k-points, 5 steps) and 26 s (384 k-points, 4 steps) on 16 vCPUs (Intel Xeon).", "Our DFT code, r²SCAN single point with band energies (11 atoms, 200 k-points, bands at 285 k-points): 21 s on 16 vCPUs (Intel Xeon).", "Our DFT code, r²SCAN single point with density of states (11 atoms, 80 k-points, 640-point k-mesh for the density of states): 13 s on 16 vCPUs (Intel Xeon).", "Our DFT code, r²SCAN+SOC single point with density of states (11 atoms, 80 k-points, 640-point k-mesh for the density of states): 46 s on 16 vCPUs (Intel Xeon).", "Together these used 45 vCPU-minutes."]}}